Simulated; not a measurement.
{"series": "Ions by the loss of NO from M(CO)2(NO), in the gas", "what_changes": "the central atom, M", "about": "These values are gathered from the members' own records, and the series may have further members that aren't given here. A pair of members is compared in the methods that have both. The methods disagree on it if two put it in opposite orders, each by more than any stated margin, and it's otherwise too close to tell if one is within that margin. Signs are counted likewise. A percentage is null where the mean size is within the margin. Agreement between methods doesn't show that they're right.", "quantities": [{"quantity": "the threshold at 0 K of dissociative attachment, with the electron on what is lost, in eV", "methods_and_checks": ["A threshold is the least energy that an electron has to bring for the parts at rest, with no barrier or resonance calculated, and a negative one means that the step gives out energy. Single points in PySCF, in a triple-zeta basis with diffuse functions (quadruple zeta for CCSD(T)), on ωB97X-D3(BJ) structures, with a shared spin–orbit shift and, unless the value is vertical, zero-point energy. A member may never have been made. Each ion has the lowest form that any start reached. Other isomers weren't searched for, and may lie lower. Thresholds of attachment aren't checked against measurements."], "members": [{"member": "e⁻ + Mo(CO)2(NO) → Mo(CO)2 + NO⁻", "note": "ωB97M-V is 0.51 eV from CCSD(T) for this value, so the main value is unsure. In the reference determinant of CCSD(T), Mo(CO)2(NO) is a mixture of spins (⟨S²⟩ is 0.92, against 0.75 for a pure doublet), which makes CCSD(T) and B2GP-PLYP-D3(BJ) less sure. Its own record has more doubts.", "ωB97M-V": 2.34, "PBE0-D3(BJ)": 2.63, "r²SCAN-D4": 2.88, "B2GP-PLYP-D3(BJ)": 2.52, "CCSD(T)": 2.84}, {"member": "e⁻ + W(CO)2(NO) → W(CO)2 + NO⁻", "note": "ωB97M-V is 0.45 eV from CCSD(T) for this value, so the main value is unsure. In the reference determinant of B2GP-PLYP-D3(BJ), W(CO)2(NO) is a mixture of spins (⟨S²⟩ is 0.92, against 0.75 for a pure doublet), which makes B2GP-PLYP-D3(BJ) less sure.", "ωB97M-V": 2.84, "PBE0-D3(BJ)": 3.15, "r²SCAN-D4": 3.36, "B2GP-PLYP-D3(BJ)": 3.42, "CCSD(T)": 3.29}, {"member": "e⁻ + Fe(CO)2(NO) → Fe(CO)2 + NO⁻", "note": "The double hybrid lies 0.87 eV outside the other functionals' range for this value. Either side may be wrong, as where one determinant describes a species badly. In ωB97M-V, Fe(CO)2(NO) is a mixture of spins (⟨S²⟩ is 1.94, against 0.75 for a pure doublet), and no energy is corrected for that. Its own record has more doubts.", "ωB97M-V": 1.83, "PBE0-D3(BJ)": 2.02, "r²SCAN-D4": 2.7, "B2GP-PLYP-D3(BJ)": 0.96, "CCSD(T)": 2.03}, {"member": "e⁻ + Co(CO)2(NO) → Co(CO)2 + NO⁻", "note": "The double hybrid lies 0.94 eV outside the other functionals' range for this value. Either side may be wrong, as where one determinant describes a species badly. In ωB97M-V, Co(CO)2(NO) is a mixture of spins (⟨S²⟩ is 1.17, against 0.00 for a pure singlet), and no energy is corrected for that. Its own record has more doubts.", "ωB97M-V": 1.4, "PBE0-D3(BJ)": 1.6, "r²SCAN-D4": 2.14, "B2GP-PLYP-D3(BJ)": 0.46, "CCSD(T)": 1.74}, {"member": "e⁻ + Rh(CO)2(NO) → Rh(CO)2 + NO⁻", "note": "ωB97M-V is 0.61 eV from CCSD(T) for this value, so the main value is unsure.", "ωB97M-V": 1.48, "PBE0-D3(BJ)": 1.67, "r²SCAN-D4": 2.03, "B2GP-PLYP-D3(BJ)": 2.14, "CCSD(T)": 2.09}, {"member": "e⁻ + Ir(CO)2(NO) → Ir(CO)2 + NO⁻", "note": "ωB97M-V is 0.51 eV from CCSD(T) for this value, so the main value is unsure. CCSD(T) is unsure, since its triples move it by 0.60 eV for this value.", "ωB97M-V": 1.58, "PBE0-D3(BJ)": 1.98, "r²SCAN-D4": 2.3, "B2GP-PLYP-D3(BJ)": 2.22, "CCSD(T)": 2.1}], "agreement": {"margin": 0.05, "all methods": {"on_each_member's_sign": {"agree": 6, "disagree": 0}, "on_each_pair's_order": {"agree": 11, "disagree": 3, "too_close_to_tell": 1}}, "PBE0-D3(BJ) against ωB97M-V": {"on_each_member's_sign": {"agree": 6, "disagree": 0}, "on_each_pair's_order": {"agree": 14, "disagree": 0, "too_close_to_tell": 1}, "mean_difference": 0.263, "mean_absolute_difference_as_percent_of_the_mean_size": 13.8, "mean_absolute_difference_in_changes_between_members_as_percent_of_their_mean_size": 15.0}, "r²SCAN-D4 against ωB97M-V": {"on_each_member's_sign": {"agree": 6, "disagree": 0}, "on_each_pair's_order": {"agree": 14, "disagree": 1}, "mean_difference": 0.657, "mean_absolute_difference_as_percent_of_the_mean_size": 34.4, "mean_absolute_difference_in_changes_between_members_as_percent_of_their_mean_size": 25.1}, "B2GP-PLYP-D3(BJ) against ωB97M-V": {"on_each_member's_sign": {"agree": 6, "disagree": 0}, "on_each_pair's_order": {"agree": 13, "disagree": 2}, "mean_difference": 0.0417, "mean_absolute_difference_as_percent_of_the_mean_size": 33.7, "mean_absolute_difference_in_changes_between_members_as_percent_of_their_mean_size": 128.9}, "CCSD(T) against ωB97M-V": {"on_each_member's_sign": {"agree": 6, "disagree": 0}, "on_each_pair's_order": {"agree": 12, "disagree": 2, "too_close_to_tell": 1}, "mean_difference": 0.437, "mean_absolute_difference_as_percent_of_the_mean_size": 22.8, "mean_absolute_difference_in_changes_between_members_as_percent_of_their_mean_size": 26.3}}}, {"quantity": "the threshold at 0 K of dissociative ionisation, in eV", "methods_and_checks": ["A threshold is the least energy that an electron has to bring for the parts at rest, with no barrier or resonance calculated, and a negative one means that the step gives out energy. Single points in PySCF, in a triple-zeta basis with diffuse functions (quadruple zeta for CCSD(T)), on ωB97X-D3(BJ) structures, with a shared spin–orbit shift and, unless the value is vertical, zero-point energy. A member may never have been made. Each ion has the lowest form that any start reached. Other isomers weren't searched for, and may lie lower. The check that follows covers only the members that are marked as within it. On 16 measured thresholds of dissociative ionisation (of halomethanes, three hydrides and three carbonyls), ωB97M-V is off by a mean of 0.25 eV (2.1%), which passes the limit of 3% that was set beforehand, as do its trends."], "members": [{"member": "e⁻ + Mo(CO)2(NO) → Mo(CO)2⁺ + NO + 2 e⁻", "note": "ωB97M-V is 0.59 eV from CCSD(T) for this value, so the main value is unsure. CCSD(T) is unsure, since its triples move it by 1.34 eV for this value. Its own record has more doubts.", "ωB97M-V": 9.07, "PBE0-D3(BJ)": 9.9, "r²SCAN-D4": 10.5, "B2GP-PLYP-D3(BJ)": 9.7, "CCSD(T)": 9.66}, {"member": "e⁻ + W(CO)2(NO) → W(CO)2⁺ + NO + 2 e⁻", "note": "ωB97M-V is 0.59 eV from CCSD(T) for this value, so the main value is unsure. CCSD(T) is unsure, since its triples move it by 0.92 eV for this value. Its own record has more doubts.", "ωB97M-V": 10.05, "PBE0-D3(BJ)": 10.72, "r²SCAN-D4": 11.16, "B2GP-PLYP-D3(BJ)": 10.96, "CCSD(T)": 10.64}, {"member": "e⁻ + Fe(CO)2(NO) → Fe(CO)2⁺ + NO + 2 e⁻", "note": "ωB97M-V is 0.47 eV from CCSD(T) for this value, so the main value is unsure. CCSD(T) is unsure, since its triples move it by 0.78 eV for this value. Its own record has more doubts.", "ωB97M-V": 8.21, "PBE0-D3(BJ)": 8.63, "r²SCAN-D4": 9.64, "B2GP-PLYP-D3(BJ)": 7.85, "CCSD(T)": 8.68}, {"member": "e⁻ + Co(CO)2(NO) → Co(CO)2⁺ + NO + 2 e⁻", "note": "ωB97M-V is 0.74 eV from CCSD(T) for this value, so the main value is unsure. CCSD(T) is unsure, since its triples move it by 1.04 eV for this value. Its own record has more doubts.", "ωB97M-V": 8.16, "PBE0-D3(BJ)": 8.65, "r²SCAN-D4": 9.78, "B2GP-PLYP-D3(BJ)": 8.27, "CCSD(T)": 8.9}, {"member": "e⁻ + Rh(CO)2(NO) → Rh(CO)2⁺ + NO + 2 e⁻", "note": "The methods disagree on the spin of Rh(CO)2⁺: the triplet is lower in ωB97M-V, by up to 0.08 eV. The relaxed Rh(CO)2⁺ is taken as the singlet in every method. ωB97M-V is 0.64 eV from CCSD(T) for this value, so the main value is unsure. Its own record has more doubts.", "ωB97M-V": 9.24, "PBE0-D3(BJ)": 9.73, "r²SCAN-D4": 10.33, "B2GP-PLYP-D3(BJ)": 10.18, "CCSD(T)": 9.88}, {"member": "e⁻ + Ir(CO)2(NO) → Ir(CO)2⁺ + NO + 2 e⁻", "note": "ωB97M-V is 0.37 eV from CCSD(T) for this value, so the main value is unsure. CCSD(T) is unsure, since its triples move it by 0.66 eV for this value. Its own record has more doubts.", "ωB97M-V": 10.17, "PBE0-D3(BJ)": 10.63, "r²SCAN-D4": 11.1, "B2GP-PLYP-D3(BJ)": 10.81, "CCSD(T)": 10.55}], "agreement": {"margin": 0.05, "all methods": {"on_each_member's_sign": {"agree": 6, "disagree": 0}, "on_each_pair's_order": {"agree": 12, "disagree": 2, "too_close_to_tell": 1}}, "PBE0-D3(BJ) against ωB97M-V": {"on_each_member's_sign": {"agree": 6, "disagree": 0}, "on_each_pair's_order": {"agree": 12, "disagree": 2, "too_close_to_tell": 1}, "mean_difference": 0.56, "mean_absolute_difference_as_percent_of_the_mean_size": 6.1, "mean_absolute_difference_in_changes_between_members_as_percent_of_their_mean_size": 17.0}, "r²SCAN-D4 against ωB97M-V": {"on_each_member's_sign": {"agree": 6, "disagree": 0}, "on_each_pair's_order": {"agree": 12, "disagree": 2, "too_close_to_tell": 1}, "mean_difference": 1.27, "mean_absolute_difference_as_percent_of_the_mean_size": 13.9, "mean_absolute_difference_in_changes_between_members_as_percent_of_their_mean_size": 30.4}, "B2GP-PLYP-D3(BJ) against ωB97M-V": {"on_each_member's_sign": {"agree": 6, "disagree": 0}, "on_each_pair's_order": {"agree": 13, "disagree": 1, "too_close_to_tell": 1}, "mean_difference": 0.478, "mean_absolute_difference_as_percent_of_the_mean_size": 6.5, "mean_absolute_difference_in_changes_between_members_as_percent_of_their_mean_size": 56.6}, "CCSD(T) against ωB97M-V": {"on_each_member's_sign": {"agree": 6, "disagree": 0}, "on_each_pair's_order": {"agree": 13, "disagree": 1, "too_close_to_tell": 1}, "mean_difference": 0.568, "mean_absolute_difference_as_percent_of_the_mean_size": 6.2, "mean_absolute_difference_in_changes_between_members_as_percent_of_their_mean_size": 14.7}}}, {"quantity": "the threshold at 0 K of dissociative attachment, with the electron on what remains, in eV", "methods_and_checks": ["A threshold is the least energy that an electron has to bring for the parts at rest, with no barrier or resonance calculated, and a negative one means that the step gives out energy. Single points in PySCF, in a triple-zeta basis with diffuse functions (quadruple zeta for CCSD(T)), on ωB97X-D3(BJ) structures, with a shared spin–orbit shift and, unless the value is vertical, zero-point energy. A member may never have been made. Each ion has the lowest form that any start reached. Other isomers weren't searched for, and may lie lower. Thresholds of attachment aren't checked against measurements."], "members": [{"member": "e⁻ + Mo(CO)2(NO) → Mo(CO)2⁻ + NO", "note": "In the reference determinant of CCSD(T), Mo(CO)2(NO) is a mixture of spins (⟨S²⟩ is 0.92, against 0.75 for a pure doublet), which makes CCSD(T) and B2GP-PLYP-D3(BJ) less sure.", "ωB97M-V": 1.36, "PBE0-D3(BJ)": 1.56, "r²SCAN-D4": 1.79, "B2GP-PLYP-D3(BJ)": 1.23, "CCSD(T)": 1.39}, {"member": "e⁻ + W(CO)2(NO) → W(CO)2⁻ + NO", "note": "In the reference determinant of B2GP-PLYP-D3(BJ), W(CO)2(NO) is a mixture of spins (⟨S²⟩ is 0.92, against 0.75 for a pure doublet), which makes B2GP-PLYP-D3(BJ) less sure. In ωB97M-V, W(CO)2⁻ is a mixture of spins (⟨S²⟩ is 1.28, against 0.75 for a pure doublet), and no energy is corrected for that.", "ωB97M-V": 1.39, "PBE0-D3(BJ)": 1.75, "r²SCAN-D4": 2.01, "B2GP-PLYP-D3(BJ)": 1.85, "CCSD(T)": 1.5}, {"member": "e⁻ + Fe(CO)2(NO) → Fe(CO)2⁻ + NO", "note": "The methods disagree on the spin of Fe(CO)2⁻: the quartet is lower in r²SCAN-D4, by up to 0.31 eV. The relaxed Fe(CO)2⁻ is taken as the doublet in every method. In ωB97M-V, Fe(CO)2(NO) is a mixture of spins (⟨S²⟩ is 1.94, against 0.75 for a pure doublet), and no energy is corrected for that. Its own record has more doubts.", "ωB97M-V": 1.06, "PBE0-D3(BJ)": 1.2, "r²SCAN-D4": 1.77, "B2GP-PLYP-D3(BJ)": 0.87, "CCSD(T)": 1.19}, {"member": "e⁻ + Co(CO)2(NO) → Co(CO)2⁻ + NO", "note": "The methods disagree on the spin of Co(CO)2⁻: the triplet is lower in B2GP-PLYP-D3(BJ), by up to 0.11 eV. The relaxed Co(CO)2⁻ is taken as the singlet in every method. In ωB97M-V, Co(CO)2(NO) is a mixture of spins (⟨S²⟩ is 1.17, against 0.00 for a pure singlet), and no energy is corrected for that. Its own record has more doubts.", "ωB97M-V": 0.82, "PBE0-D3(BJ)": 0.92, "r²SCAN-D4": 1.4, "B2GP-PLYP-D3(BJ)": 0.98, "CCSD(T)": 1.12}, {"member": "e⁻ + Rh(CO)2(NO) → Rh(CO)2⁻ + NO", "ωB97M-V": -0.23, "PBE0-D3(BJ)": -0.14, "r²SCAN-D4": 0.1, "B2GP-PLYP-D3(BJ)": -0.32, "CCSD(T)": -0.13}, {"member": "e⁻ + Ir(CO)2(NO) → Ir(CO)2⁻ + NO", "ωB97M-V": 0.07, "PBE0-D3(BJ)": 0.14, "r²SCAN-D4": 0.34, "B2GP-PLYP-D3(BJ)": -0.09, "CCSD(T)": -0.05}], "agreement": {"margin": 0.05, "all methods": {"on_each_member's_sign": {"agree": 4, "disagree": 2}, "on_each_pair's_order": {"agree": 12, "disagree": 1, "too_close_to_tell": 2}}, "PBE0-D3(BJ) against ωB97M-V": {"on_each_member's_sign": {"agree": 6, "disagree": 0}, "on_each_pair's_order": {"agree": 14, "disagree": 0, "too_close_to_tell": 1}, "mean_difference": 0.16, "mean_absolute_difference_as_percent_of_the_mean_size": 19.5, "mean_absolute_difference_in_changes_between_members_as_percent_of_their_mean_size": 14.9}, "r²SCAN-D4 against ωB97M-V": {"on_each_member's_sign": {"agree": 5, "disagree": 1}, "on_each_pair's_order": {"agree": 13, "disagree": 0, "too_close_to_tell": 2}, "mean_difference": 0.49, "mean_absolute_difference_as_percent_of_the_mean_size": 59.6, "mean_absolute_difference_in_changes_between_members_as_percent_of_their_mean_size": 26.4}, "B2GP-PLYP-D3(BJ) against ωB97M-V": {"on_each_member's_sign": {"agree": 5, "disagree": 1}, "on_each_pair's_order": {"agree": 13, "disagree": 1, "too_close_to_tell": 1}, "mean_difference": 0.00833, "mean_absolute_difference_as_percent_of_the_mean_size": 24.1, "mean_absolute_difference_in_changes_between_members_as_percent_of_their_mean_size": 34.8}, "CCSD(T) against ωB97M-V": {"on_each_member's_sign": {"agree": 5, "disagree": 0, "too_close_to_tell": 1}, "on_each_pair's_order": {"agree": 14, "disagree": 0, "too_close_to_tell": 1}, "mean_difference": 0.0917, "mean_absolute_difference_as_percent_of_the_mean_size": 16.0, "mean_absolute_difference_in_changes_between_members_as_percent_of_their_mean_size": 19.7}}}]}